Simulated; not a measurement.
{"formula": "Bi2WO6", "space_group": "Aea2", "property": "spin–orbit splittings at the band edges", "method": {"name": "r²SCAN with spin–orbit coupling", "program": "dft", "known_error": "In our tests on 11 semiconductors with no atom heavier than tellurium, r²SCAN's split-off energies were typically 5% under the measured ones (in Carrier and Wei, arXiv:cond-mat/0403409), while its gaps are usually too narrow, and its spin splittings have had only one test against measurement (Sakano et al., arXiv:1205.3005)."}, "notes": ["The bands, and so the gap, were made self-consistent with spin–orbit coupling, with no atom moved.", "The ground state's gap with the coupling is from another run, whose band edges were sought in another way.", "Coordinates of k are in the reciprocal axes of the conventional cell."], "structure": {"cell": {"a": 5.496, "b": 16.562, "c": 5.518}, "sites": [["Bi", "8b", 0.0246, 0.1733, 0], ["W", "4a", 0, 0, 0.463], ["O", "8b", 0.0774, 0.1071, 0.3889], ["O", "8b", 0.2341, 0.2494, 0.7131], ["O", "8b", 0.2434, 0.4795, 0.1703]], "relaxed_in": "r²SCAN", "starting_structure": "a calculated one from the Materials Project"}, "values": {"r²SCAN_gap_without_the_coupling_eV": 2.52, "r²SCAN_gap_with_the_coupling_eV": 2.47, "valence_top_at": "near k = (0.04, 1, 0)", "conduction_bottom_at": "near k = (0.15, 1, 0)", "valence_spin_splitting_meV": 2, "valence_spin_splitting_coefficient_α_eV_Å": "under 0.05", "conduction_spin_splitting_meV": 170, "conduction_spin_splitting_coefficient_α_eV_Å": 0.62}, "ground_state": {"method": "r²SCAN", "program": "dft", "energy_above_hull_meV_per_atom": 0, "magnetic_order": "none"}, "notes_on_the_results": {"notes": ["Without the coupling, neither edge is a threefold level that lies clear of the other bands, so no split-off energy is given.", "Spins at the valence edge: the band's two branches lie 2.2 meV apart. The edge lies 0.048 Å⁻¹ from the zone-boundary point k = (0, 1, 0), where time reversal makes them meet, and under 1 meV higher than the band there. Near that point they have no splitting that is linear in k, or one with a coefficient under 0.05 eV Å.", "Spins at the conduction edge: the band's two branches lie 173 meV apart. The edge lies 0.167 Å⁻¹ from the zone-boundary point k = (0, 1, 0), where time reversal makes them meet, and 74 meV lower than the band there. Near that point they part by 2αk, with a linear coefficient α of 0.62 eV Å along [1 0 0], 0.09 along [0 1 0], and next to nothing at right angles to both. The spins keep mostly to one axis, along [0 1 0]. Their component along it makes up 98% of their squared length, with each direction of k weighted by its splitting squared.", "The remaining notes are on the crystal's structure and ground state.", "Without spin–orbit coupling, a wide gap in r²SCAN of an oxide of Bi is typically within about 10% of the measured edge of absorption."]}, "run_times": {"this_property": ["r²SCAN+SOC single point with band energies (18 atoms, 36 k-points, with a search for the band edges): 5.7 min on 16 vCPUs (Intel Xeon)."]}}